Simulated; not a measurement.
{"formula": "K2AgBi", "space_group": "Cmcm", "property": "refractive index and optical absorption", "method": {"name": "r²SCAN+rVV10 by independent particles, moved to HSE06's gap, without excitons, local fields, phonons or spin–orbit coupling", "program": "dft", "known_error": "In our tests on 54 crystals with direct gaps over 1.2 eV, it missed the refractive index measured below the gap by 3% on average, while Abbe numbers were about a quarter too high, and absorption near the edge was often only half the measured."}, "notes": ["If p, d or f levels of Bi form a band edge, spin–orbit coupling mixes them, which can brighten a weak or forbidden transition, though not one that parity forbids.", "The onsets share the error of HSE06's gap. In our tests on 56 compounds of Tl, Pb or Bi, HSE06 without spin–orbit coupling missed the measured gap by 0.5 eV on average, and was usually too wide.", "The remaining notes are on the crystal's structure and ground state.", "The gap in r²SCAN+rVV10 is typically 20 to 30% too narrow, by our tests.", "With spin–orbit coupling a gap in r²SCAN+rVV10 is usually too narrow, so it needn't be nearer the real one than the gap without."], "caution": "Some of these results are doubtful; see the notes after them.", "structure": {"cell": {"a": 10.543, "b": 8.387, "c": 6.286}, "sites": [["K", "8g", 0.1732, 0.3486, 0.25], ["Ag", "4a", 0, 0, 0], ["Bi", "4c", 0, 0.7271, 0.25]], "relaxed_in": "r²SCAN+rVV10", "starting_structure": "a measured one from the Crystallography Open Database"}, "values": {"refractive_index_at_long_wavelengths": 2.87, "electronic_permittivity": 8.22, "refractive_index_at_589_nm": 4.5, "refractive_index_at_589_nm_by_polarisation": {"along a": 3.41, "along b": 5.28, "along c": 4.62}, "birefringence_at_long_wavelengths": 0.638, "birefringence_at_589_nm": 1.87, "abbe_number": null, "onset_of_direct_absorption_at_1_per_μm_eV": 1.85, "onset_above_band_gap_eV": 0.48, "onset_of_direct_absorption_at_10_per_μm_eV": 2.08, "direct_absorption_at_589_nm_per_μm": 12, "efficiency_of_an_ideal_solar_cell_0.5_μm_thick_by_direct_absorption_percent": 18.3}, "ground_state": {"method": "r²SCAN+rVV10", "program": "dft", "energy_above_hull_meV_per_atom": 0, "magnetic_order": "none"}, "notes_on_the_results": {"notes": ["Every transition is moved up by 0.21 eV, which makes the least direct gap 1.65 eV, as in HSE06. The band gap in HSE06 is 1.37 eV, and without phonons nothing is absorbed between the two.", "The transition across r²SCAN+rVV10's least direct gap, at Γ, is forbidden or nearly so: its Kane energy 2|p|²/m is under 0.01 eV. The first transition at that point whose mean Kane energy is 1 eV or more lies 0.19 eV higher.", "The polarisations' onsets lie close together: their spread, from where one reaches 1 per μm to where all do, is 0.05 eV.", "Up to 9 eV, the mean ε₂, smoothed, has peaks of 18 at 2.5 eV and 6.5 at 4.5 eV.", "Light of 589 nm lies above the direct gap, so the index there is the real part of a complex one, which we haven't tested and which can change fast with the wavelength. The mean index doesn't rise from 656 nm to 486, where it is 3.91 and 3.67, so it has no Abbe number.", "Sunlight (AM1.5G) offers 34.0 mA/cm² above the band gap of 1.37 eV, of which a film 500 nm thick on a mirror, with no reflection at its front, absorbs 18.8 by direct transitions. With only the radiative loss of a perfect absorber with that gap, a film's efficiency would be 18.3%.", "Spin–orbit coupling, which is left out, narrows the least direct gap by 0.38 eV, and may move the onsets by as much. A solar cell's efficiency could be far from this one.", "The remaining notes are on the crystal's structure and ground state.", "The crystal's relaxation began in space group C222_1 with 8 atoms in the primitive cell, and ended within 0.03 Å of the higher symmetry of space group Cmcm."]}, "run_times": {"this_property": ["HSE06 single point with band energies (8 atoms, 75 k-points, bands at 4 k-points): 32 s on 16 vCPUs (AMD EPYC).", "r²SCAN+rVV10 single point with independent-particle optics, 2 runs (8 atoms, 72 k-points): 20 s (1 k-point for the optics, 14 empty bands) and 2.5 min (48 empty bands) on 4 vCPUs (AMD EPYC).", "Together these used 20 vCPU-minutes."]}}